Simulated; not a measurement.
{"formula": "Sr2CaIrO6", "space_group": "P2_1/c", "property": "lattice thermal conductivity", "of": {"temperature_K": 600}, "method": {"name": "the phonons' Boltzmann equation with three-phonon, four-phonon and isotope scattering but none by spins, and wave-like tunnelling between branches, on forces from r²SCAN", "program": "The DFT code, phono3py 4.13 and FourPhonon 1.3, with our own scripts for the force constants", "known_error": "In our test of r²SCAN near 300 K on 7 crystals with such strongly damped phonons, it was typically a factor of 1.4 from the measured value, and mostly too low. None of those was a metal or a magnet, or held hydrogen."}, "notes": ["The crystal is taken as perfectly ordered, and any mixing of its elements on one kind of site, as in a solid solution, would usually lower the conductivity, and greatly if their masses differ widely.", "The conductivity is a mean over directions, for the perfect lattice as it is at 0 K, whether or not that survives to this temperature.", "The force constants were fitted to the forces in 70 randomly displaced supercells, with Born charges found by perturbation theory with PBEsol+U, on the crystal as relaxed in that, with a U of 2.5 eV on Ir.", "The forces are those of the antiferromagnetic state that was calculated, at 0 K. Heat that the spins carry is left out, and so is their scattering of phonons. That scattering would lower the lattice's part, above all where the spins are disordered. In our test at 300 K, MnF₂, MnO and MnTe, and NiO and Fe₂O₃ with a U, came out at 0.7 to 1.4 times their measured conductivities, but Cr₂O₃ at 3.4 times.", "The strongest bonds set the cubic forces' share, which says little of a loosely held atom.", "The carriers' medians are weighted by the heat that each mode carries, and that of the free path needn't be the product of the other two. These medians follow whichever modes still carry the heat, so more scattering can raise them.", "Branches are counted from the lowest at each wavevector.", "The phonons' mesh has 405 wavevectors, and a listed mode's share of the heat is that of all its equivalent wavevectors together. The modes nearest Γ also stand for the longer waves that the mesh misses, so their shares, and those of the lowest frequencies, depend on the mesh. The four-phonon rates are sampled at random, so the lifetime and share of a mode that is scattered mostly that way can be far off.", "Tunnelling between branches is in the conductivity, and is left out of the shares of the heat and of the medians.", "The grains' walls are taken to scatter every phonon. The values by axis within one grain have the bulk crystal's tunnelling.", "The heat capacity and the diffusivity too are the vibrations' alone.", "Wavevectors q are in the reciprocal axes of the conventional cell.", "The values leave out spin–orbit coupling.", "The remaining notes are on the crystal's structure and ground state.", "The magnetic orders were compared without spin–orbit coupling, which is strong on Ir, and can change which is lowest.", "r²SCAN can choose the wrong magnetic order, or give one to a crystal that really has none."], "caution": "Some of these results are doubtful; see the notes after them.", "values": {"conductivity_W_per_m_K": 1.6, "conductivity_by_axis_W_per_m_K": {"a": 1.6, "b": 1.5, "c": 1.8}, "isotopically_pure_conductivity_W_per_m_K": 1.6, "conductivity_in_100_nm_grains_W_per_m_K": 1.4, "conductivity_by_axis_within_one_100_nm_grain_W_per_m_K": {"a": 1.4, "b": 1.3, "c": 1.5}, "frequency_below_which_heat_is_carried_in_100_nm_grains_cm-1": {"50%": 58, "90%": 145}, "percent_of_heat_by_the_lowest_three_branches_in_100_nm_grains": 73, "lattice_thermal_diffusivity_mm2_per_s": 0.58, "isochoric_heat_capacity_MJ_per_m3_K": 2.83, "heat_carriers": {"median_free_path_nm": 13, "median_speed_km_per_s": 2.9, "median_lifetime_ps": 4.6, "percent_of_heat_capacity_that_carries_half_the_heat": 0.43}, "frequency_below_which_heat_is_carried_cm-1": {"50%": 55, "90%": 136}, "percent_of_heat_by_frequency_cm-1": {"0 to 50": 46, "50 to 100": 39, "100 to 150": 7, "150 to 200": 1, "200 to 250": 0, "250 to 300": 2, "over 300": 4}, "percent_of_heat_by_branch": {"1": 23, "2": 25, "3": 30, "4": 4, "5": 2, "6": 1, "7 to 60": 16}, "modes_that_carry_the_most_heat": [{"branch": 3, "at": "q = (1/9, 1/9, −1/5)", "equivalent_wavevectors": 4, "frequency_cm-1": 55, "speed_km_per_s": 5.3, "lifetime_ps": 7.1, "percent_of_heat": 3.7}, {"branch": 3, "at": "q = (1/9, 0, −1/5)", "equivalent_wavevectors": 2, "frequency_cm-1": 42, "speed_km_per_s": 5.5, "lifetime_ps": 10, "percent_of_heat": 3.5}, {"branch": 3, "at": "q = (0, 1/9, 1/5)", "equivalent_wavevectors": 4, "frequency_cm-1": 58, "speed_km_per_s": 5.3, "lifetime_ps": 6.0, "percent_of_heat": 3.3}, {"branch": 3, "at": "q = (0, 0, 1/5)", "equivalent_wavevectors": 2, "frequency_cm-1": 49, "speed_km_per_s": 5.6, "lifetime_ps": 8.3, "percent_of_heat": 3.2}, {"branch": 3, "at": "q = (0, 1/9, 0)", "equivalent_wavevectors": 2, "frequency_cm-1": 34, "speed_km_per_s": 5.2, "lifetime_ps": 11, "percent_of_heat": 2.9}, {"branch": 3, "at": "q = (1/9, 0, 0)", "equivalent_wavevectors": 2, "frequency_cm-1": 43, "speed_km_per_s": 5.2, "lifetime_ps": 8.7, "percent_of_heat": 2.9}, {"branch": 3, "at": "q = (1/9, 1/9, 0)", "equivalent_wavevectors": 4, "frequency_cm-1": 58, "speed_km_per_s": 5.3, "lifetime_ps": 4.7, "percent_of_heat": 2.6}, {"branch": 2, "at": "q = (0, 1/9, 0)", "equivalent_wavevectors": 2, "frequency_cm-1": 22, "speed_km_per_s": 3.4, "lifetime_ps": 16, "percent_of_heat": 1.9}], "heat_capacity_weighted_anharmonic_linewidth_percent_of_frequency": 6.2, "cubic_forces_at_classical_thermal_displacements_percent_of_harmonic": 22, "four_phonon_percent_of_heat_carrying_phonons_scattering": 17, "tunnelling_percent_of_conductivity": 27}, "structure": {"cell": {"a": 5.751, "b": 5.856, "c": 9.968, "beta": 124.9}, "sites": [["Sr", "4e", 0.2596, 0.0437, 0.7498], ["Ca", "2a", 0, 0, 0], ["Ir", "2d", 0.5, 0, 0.5], ["O", "4e", 0.1931, 0.0231, 0.2717], ["O", "4e", 0.2702, 0.69, 0.0391], ["O", "4e", 0.3585, 0.2312, 0.0445]], "relaxed_in": "r²SCAN", "starting_structure": "a calculated one from the Materials Project"}, "ground_state": {"method": "r²SCAN", "program": "dft", "energy_above_hull_meV_per_atom": 0, "magnetic_order": "antiferromagnetic"}, "notes_on_the_results": {"notes": ["The conductivity would be 17% higher without four-phonon scattering, and unchanged in the relaxation-time approximation.", "Our own correction for the longest sound waves, which phono3py's mesh samples poorly, gives 13% of the conductivity.", "Tunnelling isn't calculated again for the mean values without four-phonon scattering, with one isotope of each element and in grains, but is held at 0.44 W/(m K).", "By the fitted force constants, the lowest optical mode at Γ is 80 cm⁻¹, with 51% of its kinetic energy on Sr, 32% on Ir and 14% on O; and the lowest mode of the waves that double the cell, at q = (0, 0, 1/2), is 56 cm⁻¹, moving the atoms mostly along a, with 39% of its kinetic energy on Sr, 35% on Ir and 19% on O.", "At 600 K its phonons are strongly damped. Heat then also shifts their frequencies, which is left out, and can change the value by a third or more.", "A separate calculation of its harmonic spectrum, by frozen waves, found no imaginary mode at its own wavevectors.", "The remaining notes are on the crystal's structure and ground state.", "Without a U, the gap in r²SCAN of a compound with moments on an open d shell can be several times too narrow."]}, "run_times": {"this_property": ["Drawing of randomly displaced supercells: 2 s on 4 vCPUs (AMD EPYC).", "r²SCAN single point, 74 runs (spin-polarised): from 14 s (60 atoms, 6 k-points) to 93 s (100 atoms, 12 k-points) on 16 vCPUs (AMD EPYC), summing to 51 min.", "PBEsol+U single point, 8 runs (20 atoms, spin-polarised): from 12 s (24 k-points, light settings) to 26 s (36 k-points) on 4 vCPUs (AMD EPYC), summing to 2.8 min.", "PBEsol+U single point, 2 runs (20 atoms, spin-polarised): 21 s (150 k-points) and 26 s (192 k-points) on 16 vCPUs (AMD EPYC).", "PBEsol+U search for the lowest filling of the orbitals, 2 runs (20 atoms, spin-polarised, light settings): 9 s (8 k-points) and 9 s (12 k-points) on 4 vCPUs (AMD EPYC).", "PBEsol+U relaxation (20 atoms, 72 k-points, spin-polarised, 5 steps): 21 s on 16 vCPUs (AMD EPYC).", "PBEsol+U single point with band energies, 3 runs (20 atoms, 150 k-points, spin-polarised): from 22 s (bands at 15 k-points) to 53 s (bands at 260 k-points) on 16 vCPUs (AMD EPYC), summing to 1.7 min.", "PBEsol+U DFPT permittivity and Born charges with their ground state (20 atoms, 150 k-points, 600-point k-mesh for the field's response in a reduced basis, spin-polarised): 4.1 min on 32 vCPUs (AMD EPYC).", "phono3py and FourPhonon, phonon Boltzmann transport with three-phonon scattering and randomly sampled four-phonon processes, after a fit of force constants to given forces (20 atoms, 405 three-phonon q-points): 5.3 min on 16 vCPUs (AMD EPYC).", "Together these used 18 vCPU-hours."]}}